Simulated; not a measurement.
{"step": "Ru(C6H6)(chd)* → Ru(cyclo[CH2CHCHCHCHCH])(C6H6)* + H*", "abbreviations": {"chd": "1,3-cyclohexadiene, C6H8", "C6H6": "benzene, C6H6"}, "face": "Ru(0001)", "about": "Part of a network of reactions for the thermal atomic layer deposition of Ru on itself. The slab was cut from the crystal at rev-vdW-DF2's lattice (a = 2.711, c = 4.276 Å), and is 6.4 Å thick, with its lowest 50% of atoms held. In rev-vdW-DF2's tests of this slab with Cl, CO and an adatom, a finer k-mesh than the energies' moved an energy of adsorption by up to 0.01 eV (0.5%), a wider cell (where the site was the same) by 0.01 eV (0.6%), and more held layers by 0.07 eV (3.3%), where the percentages are of those energies' mean size.", "method": "Plane-wave PAW DFT in our DFT code. rev-vdW-DF2 made the structures and vibrations, from starts that learned potentials proposed, and r²SCAN+rVV10, optB88-vdW and RPBE are single points on those structures. optB88-vdW is close kin to rev-vdW-DF2, so their agreement shows little, and RPBE has no dispersion, so it binds large fragments too weakly. A star marks what is adsorbed. Each fragment is alone in its cell on a clean face, where a film that grows is crowded and rough. Energies are electronic, with no zero-point energy unless they say so. The slab is Ru100, with its lowest 50 atoms held, in a cell of 1.59 nm² by 27.5 Å, with a dipole correction. Its k-mesh is 2×2 shifted for structures and 3×3 shifted for energies, which are extrapolated from a Gaussian smearing of 0.2 eV. Each energy had a search for lower electronic states. rev-vdW-DF2's also tested for a magnet, and the other methods have spin only where it found one. Wavenumbers are with the slab held still, so by the reduced mass the stretch of a bond to one of its atoms is too low, by up to about half where that atom is much the lighter. Reactants and products are each at their lowest found, and apart, from runs that aren't among those timed here. For a metal complex that any cycle doses, a whole silane, H2, O2, O3 and N2O, that is only among the forms in which it lands from the gas. Free molecules and solids were relaxed in rev-vdW-DF2 too, in cells and meshes of their own, and each method has one cutoff for them and the slab. Atoms count as bonded within 1.22 times the sum of their covalent radii plus 0.1 Å, and hollows of different stacking aren't told apart.", "search": "The learned potential PET-MAD began 18 scans and 40 guesses with the bonds half made, and refined the lowest, which it also tried at 24 other places. Another learned potential climbed from 32 copies of the lowest tops. DFT tried 3 of the lowest paths, and a lower one may exist. Moves between sites and conformers are taken to be faster than the step. One calculator jumped between all these structures, which is the likely cause of any warning on its trajectory's energy.", "known_errors": ["Against 15 barriers of small molecules on Ru, Rh, Ir and NiAl, derived from measurements (three are those of functionals that match molecular beams, one of them RPBE), the mean absolute error was 0.41 eV (46% of the mean size) in rev-vdW-DF2, 0.50 (55%) in r²SCAN+rVV10, 0.35 (39%) in optB88-vdW and 0.16 (18%) in RPBE. On average rev-vdW-DF2 put the 7 from the gas 0.56 eV (77%) too low, the 5 splittings on the surface 0.29 eV (31%) too low and the 3 recombinations 0.28 eV (22%) too high. In rev-vdW-DF2, 29 differences between them of over 0.2 eV (0.87 on average) were 58% off, and 86% had the right sign. So rev-vdW-DF2 missed our pass mark (0.2 eV and 25%, with differences under 50% off and 85% right in sign). RPBE met it. Trends between faces are barely tested. No measured case had a halogen, a precursor or a large ligand, or was on Mo or a silicide.", "In all 26 whole reactions that were checked against tabulated enthalpies (of metal halides, carbonyls and RuO₄), all four methods put the way from the gaseous precursor to the film too far uphill, by a mean 1.6 to 1.9 eV a molecule (47% to 57% of the mean size). Their spread doesn't show this error, and how it's shared among the steps is unknown.", "A random 162 steps were searched again on PET-MAD alone, about three times as hard and from another seed. In rev-vdW-DF2 its top was over 0.1 eV lower (about 14% of a typical barrier) in 24, and that much higher in 11. Only 10 of the lower ones were converged saddles that lead to the products, and those were at most 0.5 eV lower.", "As a test of the program alone, VASP made r²SCAN+rVV10 single points on the same structures for 1099 steps of smaller fragments without spin. Its barriers differed from our DFT code's by a mean 0.004 eV (0.6% of their mean size), and by at most 0.03."], "outcome": "The top is a saddle that was converged on DFT's forces, with a negative curvature along its mode. DFT relaxations from its two sides gave the structures before and after it. Those could stop at 0.05 eV/Å, so either may be a shelf and no true minimum.", "top_above_the_reactants_eV": {"r²SCAN+rVV10": 1.35, "optB88-vdW": 1.15, "RPBE": 0.96}, "top_above_the_free_molecule_eV": {"r²SCAN+rVV10": -0.8, "RPBE": 1.16, "signs": "differ, but only by RPBE's"}, "reaction_energy_eV": {"rev-vdW-DF2": -2.54, "r²SCAN+rVV10": -2.85, "optB88-vdW": -2.32, "RPBE": -0.99, "range": "1.86 eV, 86% of their mean size (0.53 eV without RPBE)", "signs": "agree"}, "rates": {"about": "By transition-state theory, at kT/h over the highest in free energy of the top and the two sides, with no tunnelling, diffusion or count of equivalent paths. Where two fragments meet, a constant is per site, and is to be multiplied by both coverages. The adsorbate's atoms vibrate harmonically on a rigid slab, with imaginary modes and those under 50 cm⁻¹ raised to that, which understates the entropy of what is loosely bound.", "°C": [200, 300, 400], "forward": {"rev-vdW-DF2_zero_point_change_to_the_top_eV": -0.15, "rev-vdW-DF2_prefactor_over_the_top_at_300_°C_per_s": "2.6e+12", "log10_rate_constant_per_s": {"rev-vdW-DF2": [0.7, 2.8, 4.2], "r²SCAN+rVV10": [-0.3, 1.9, 3.5], "optB88-vdW": [1.8, 3.7, 5.0], "RPBE": [3.8, 5.3, 6.4], "range": [4.1, 3.4, 2.9], "range_without_RPBE": [2.1, 1.8, 1.5]}}, "backward": {"rev-vdW-DF2_zero_point_change_to_the_top_eV": 0.1, "rev-vdW-DF2_prefactor_over_the_top_at_300_°C_per_s": "1.0e+14", "log10_rate_constant_per_s": {"rev-vdW-DF2": [-27.5, -20.2, -15.1], "r²SCAN+rVV10": [-31.8, -23.8, -18.1], "optB88-vdW": [-24.0, -17.3, -12.7], "RPBE": [-7.8, -4.0, -1.3], "range": [24.0, 19.8, 16.8], "range_without_RPBE": [7.8, 6.5, 5.4]}}, "from_the_gas": {"about": "Of an ideal gas that is trapped at every collision, and then either leaves or takes this step, on 15 sites a nm².", "collisions_per_site_and_s_at_10_Pa": [5000.0, 4600.0, 4200.0], "log10_chance_per_collision": {"rev-vdW-DF2": [0.0, -0.1, -0.4], "r²SCAN+rVV10": [0.0, 0.0, 0.0], "optB88-vdW": [0.0, -0.1, -0.4], "RPBE": [-15.9, -14.0, -12.6], "range": [15.9, 14.0, 12.6], "range_without_RPBE": [0.0, 0.1, 0.4]}}}, "in_rev-vdW-DF2": {"apart": {"Ru(C6H6)(chd)*": "C to 1 Ru (×3)", "Ru(cyclo[CH2CHCHCHCHCH])(C6H6)*": "Ru to 4 Ru; C to 1 Ru (×9); C to 2 Ru", "H*": "H to 3 Ru"}, "along_the_path": {"before": {"eV_against_the_top_on_the_structures_mesh": -0.4, "parting_C8–H10_Å": 1.15, "bonded": "H to 1 Ru"}, "top": {"eV_against_the_top_on_the_structures_mesh": 0.0, "parting_C8–H10_Å": 1.57, "bonded": "C to 1 Ru; H to 1 Ru"}, "after": {"eV_against_the_top_on_the_structures_mesh": -0.83, "parting_C8–H10_Å": 2.75, "bonded": "C to 1 Ru; H to 1 Ru (×2); C to 2 Ru; H to 3 Ru"}}, "at_the_top": {"bonds_to_the_slab_Å": {"C8–Ru(s)": [2.28], "H10–Ru(s)": [1.7]}, "own_bonds_Å": {"Ru1–C2": 2.13, "Ru1–C4": 2.13, "C2–C4": 1.43, "Ru1–C6": 2.17, "C4–C6": 1.44, "C6–C8": 1.51, "C8–C11": 1.51, "C11–H12": 1.15, "Ru1–C14": 2.17, "C2–C14": 1.44, "C11–C14": 1.52, "Ru1–C16": 2.23, "Ru1–C18": 2.24, "C16–C18": 1.42, "Ru1–C20": 2.24, "C18–C20": 1.41, "Ru1–C22": 2.22, "C20–C22": 1.43, "Ru1–C24": 2.25, "C22–C24": 1.42, "Ru1–C26": 2.21, "C16–C26": 1.42, "C24–C26": 1.42}, "bader_charge_e": -0.02, "bader_charges_e": {"Ru1": 0.64, "C2": -0.11, "C4": -0.11, "C6": -0.11, "C8": -0.13, "C11": 0.04, "C14": -0.11, "C16": -0.08, "C18": -0.08, "C20": -0.09, "C22": -0.08, "C24": -0.07, "C26": -0.07}, "work_function_eV": {"clean": 5.29, "with_it": 4.11}, "d_band_centre_of_the_bonded_atoms_when_clean_eV": -1.46, "largest_move_of_a_slab_atom_Å": 0.07, "wavenumbers_cm-1": "874i 25 37 48 58 62 111 136 151 171 260 298 336 343 370 380 394 412 424 464 536 554 576 600 604 615 637 769 780 814 828 840 853 858 879 896 901 913 919 933 964 969 984 989 994 999 1005 1048 1083 1104 1113 1124 1128 1183 1203 1230 1287 1305 1306 1347 1374 1392 1406 1414 1422 1477 1488 1652 2366 2765 2855 2981 3008 3009 3037 3065 3078 3080 3088 3095 3098", "structure_Å": "Ru1 0.00 0.00 4.38; C2 -0.13 1.99 5.13; H3 -0.40 2.20 6.17; C4 1.21 1.71 4.74; H5 2.03 1.69 5.46; C6 1.36 1.34 3.35; H7 2.34 0.96 3.03; C8 0.65 2.21 2.33; H9 1.20 3.17 2.22; H10 0.62 1.00 1.33; C11 -0.80 2.44 2.71; H12 -1.52 1.90 2.01; H13 -1.06 3.51 2.65; C14 -1.10 1.84 4.07; H15 -2.16 1.86 4.36; C16 1.14 -1.89 4.73; H17 2.22 -2.02 4.72; C18 0.40 -2.04 3.53; H19 0.92 -2.27 2.59; C20 -1.00 -1.81 3.50; H21 -1.55 -1.89 2.56; C22 -1.66 -1.43 4.71; H23 -2.73 -1.21 4.68; C24 -0.94 -1.33 5.92; H25 -1.46 -1.03 6.84; C26 0.47 -1.52 5.93; H27 1.03 -1.38 6.85; Ru(s) 0.91 2.10 0.07"}}, "notes": ["Ru(C6H6)(chd)* is taken as it lands from the gas, with no full bond from its Ru to the slab. A form with one may be much lower, and may be the one in which it lands on another face.", "Whatever has over nine atoms other than H is in a wider cell than the rest. Each energy is taken against its own cell's clean slab.", "In RPBE the reactant lies above the free molecule at this structure, so that method's rates here mean little."], "doubts": ["Some of these results are doubtful; see the notes after them."], "notes_on_the_results": {"doubts": ["Ru(cyclo[CH2CHCHCHCHCH])(C6H6)* has a ring that lies on the slab, and holds its Ru by only one carbon, so it's well on the way to splitting."]}, "run_times": ["a search for a fragment's poses with the learned potential PET-MAD (127 atoms): 364 s on 16 vCPUs (AMD EPYC).", "a search for a step's saddles with the learned potential PET-MAD (127 atoms): 2,531 s on 16 vCPUs (AMD EPYC).", "rev-vdW-DF2 search for a saddle and its ends in our DFT code, with the learned potential PET-MAD choosing the steps, 3 runs (127 atoms): 1,558 to 10,980 s each on 16 vCPUs (AMD EPYC).", "rev-vdW-DF2 relaxation of a slab in our DFT code (100 atoms): 82 s on 16 vCPUs (AMD EPYC).", "rev-vdW-DF2 single point on a slab in our DFT code, with a search for lower electronic states, 3 runs (100 to 127 atoms): 43 to 1,347 s each on 16 vCPUs (AMD EPYC).", "r²SCAN+rVV10 single point on a slab in our DFT code, with a search for lower electronic states, 2 runs (100 to 127 atoms): 330 to 575 s each on 16 vCPUs (AMD EPYC).", "optB88-vdW single point on a slab in our DFT code, with a search for lower electronic states, 2 runs (100 to 127 atoms): 94 to 238 s each on 16 vCPUs (AMD EPYC).", "RPBE single point on a slab in our DFT code, with a search for lower electronic states, 2 runs (100 to 127 atoms): 73 to 193 s each on 16 vCPUs (AMD EPYC).", "searches for saddles and their ends with a learned potential, and not DFT (127 atoms): 32 s on one shared H100.", "rev-vdW-DF2 relaxation of a held top in our DFT code, with the learned potential PET-MAD choosing the steps (127 atoms): 307 s on 16 vCPUs (AMD EPYC).", "rev-vdW-DF2 force constants of an adsorbate by finite differences in our DFT code, 5 runs (127 atoms): 1,883 to 2,521 s each on 16 vCPUs (AMD EPYC, Intel Xeon)."]}